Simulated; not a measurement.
{"formula": "TlHgAsS3", "space_group": "Cmce", "property": "Seebeck coefficient against doping and temperature", "of": {"carriers": "electrons"}, "method": {"name": "Boltzmann equation at a constant relaxation time, on r²SCAN's bands with spin–orbit coupling and without rVV10", "program": "The DFT code and BoltzTraP2 26.3.1", "known_error": "In our only tests with gaps over 1 eV in r²SCAN, on three oxides and TiCoSb, whose gaps reach 2.2 eV, it fell short of all 14 measured coefficients, typically by a third. Our checks add no k-points between the lines that a note describes, so a value can occasionally be off by several times what they show, above all where many bands cross near an edge, as in a supercell."}, "notes": ["Each mass is that of one parabolic band with as many electrons and the same conductivity or Seebeck coefficient.", "The values without an axis are for grains of all orientations side by side.", "While one sign of carrier conducts, the coefficient depends on how the relaxation time changes with energy, and not on its length. The second set of values has scattering in proportion to the density of states, which in doped crystals missed measurements by more, nearly always falling short, and sometimes had the wrong sign.", "Doping only moves the Fermi level in the static crystal's bands, which is crude at 10²¹ per cm³. Phonon drag and polarons are left out, and whether the crystal can be so doped or so heated isn't calculated.", "The remaining notes are on the crystal's structure and ground state.", "The gap in r²SCAN+rVV10 is typically 20 to 30% too narrow, by our tests."], "caution": "Some of these results are doubtful; see the notes after them.", "values": {"net_doping_per_cm3": [1e+18, 1e+19, 1e+20, 1e+21], "seebeck_coefficient_microvolt_per_K": {"300 K": [-430, -237, -82, -59], "600 K": [-528, -333, -160, -89], "900 K": [-607, -410, -230, -108]}, "seebeck_coefficient_with_scattering_by_density_of_states_microvolt_per_K": {"300 K": [-382, -192, -47, -1], "600 K": [-466, -270, -90, 7], "900 K": [-519, -321, -133, -3]}, "seebeck_coefficient_by_axis_microvolt_per_K": {"a": {"300 K": [-434, -241, -84, -75], "600 K": [-530, -334, -159, -100], "900 K": [-608, -412, -231, -113]}, "b": {"300 K": [-428, -235, -78, -62], "600 K": [-522, -326, -151, -89], "900 K": [-597, -401, -220, -105]}, "c": {"300 K": [-429, -236, -82, -54], "600 K": [-529, -334, -162, -86], "900 K": [-608, -412, -231, -108]}}, "conductivity_over_relaxation_time_1e18_per_ohm_m_s": {"300 K": [0.057, 0.57, 5.2, 38], "600 K": [0.052, 0.52, 4.8, 34], "900 K": [0.045, 0.45, 4.2, 31]}, "conductivity_over_relaxation_time_by_axis_1e18_per_ohm_m_s": {"a": {"300 K": [0.03, 0.3, 2.9, 21], "600 K": [0.028, 0.28, 2.6, 20], "900 K": [0.025, 0.25, 2.3, 17]}, "b": {"300 K": [0.024, 0.24, 2.2, 14], "600 K": [0.022, 0.21, 1.9, 13], "900 K": [0.018, 0.18, 1.6, 11]}, "c": {"300 K": [0.12, 1.2, 11, 78], "600 K": [0.11, 1.1, 9.8, 71], "900 K": [0.092, 0.91, 8.6, 63]}}, "undoped_seebeck_coefficient_microvolt_per_K": {"900 K": -493}, "undoped_seebeck_coefficient_with_scattering_by_density_of_states_microvolt_per_K": {"900 K": -807}, "undoped_seebeck_coefficient_by_axis_microvolt_per_K": {"a": {"900 K": -89}, "b": {"900 K": null}, "c": {"900 K": -800}}, "undoped_conductivity_over_relaxation_time_1e18_per_ohm_m_s": {"900 K": 0.0007}, "undoped_conductivity_over_relaxation_time_by_axis_1e18_per_ohm_m_s": {"a": {"900 K": 0.00052}, "b": {"900 K": 0.00038}, "c": {"900 K": 0.0012}}, "undoped_carriers_of_each_sign_per_cm3": {"900 K": 1.2e+16}, "fermi_level_above_the_conduction_band_bottom_eV": {"300 K": [-0.06, 0.0, 0.12, 0.37], "600 K": [-0.19, -0.06, 0.09, 0.35], "900 K": [-0.34, -0.16, 0.04, 0.32]}, "conductivity_mass_in_electron_masses": {"300 K": [0.49, 0.5, 0.54, 0.75], "600 K": [0.54, 0.55, 0.59, 0.82], "900 K": [0.63, 0.63, 0.67, 0.92]}, "seebeck_mass_in_electron_masses": {"300 K": [0.61, 0.61, 0.62, 2.0], "600 K": [0.66, 0.66, 0.72, 1.6], "900 K": [0.8, 0.81, 0.89, 1.3]}, "highest_power_factor_over_relaxation_time_1e10_W_per_m_K2_s": {"300 K": 13, "600 K": 27, "900 K": 37}, "doping_at_that_power_factor_per_cm3": {"300 K": 1e+21, "600 K": 1e+21, "900 K": 8e+20}, "seebeck_coefficient_at_that_power_factor_microvolt_per_K": {"300 K": -59, "600 K": -90, "900 K": -122}, "with_a_coefficient_of_at_least_100_microvolt_per_K": {"highest_power_factor_over_relaxation_time_1e10_W_per_m_K2_s": {"300 K": 4.0, "600 K": 25}, "doping_at_that_power_factor_per_cm3": {"300 K": 4e+19, "600 K": 7e+20}, "seebeck_coefficient_at_that_power_factor_microvolt_per_K": {"300 K": -137, "600 K": -101}}, "gap_of_these_bands_eV": 1.51}, "structure": {"cell": {"a": 8.156, "b": 9.096, "c": 16.223}, "sites": [["Tl", "8f", 0, 0.1627, 0.0498], ["Hg", "8e", 0.25, 0.3313, 0.25], ["As", "8f", 0, 0.0768, 0.3917], ["S", "8f", 0, 0.1403, 0.2591], ["S", "16g", 0.2191, 0.0774, 0.606]], "relaxed_in": "r²SCAN+rVV10", "starting_structure": "a measured one from the Crystallography Open Database"}, "ground_state": {"method": "r²SCAN+rVV10", "program": "dft", "energy_above_hull_meV_per_atom": 1, "magnetic_order": "none"}, "notes_on_the_results": {"notes": ["The bands have a gap of 1.51 eV, against a gap of 1.55 eV without spin–orbit coupling.", "The sums count the calculated bands' states within 1.2 eV of the band edges, with BoltzTraP2's limit on the Fermi function's argument (fd._FD_XMAX) set to 60. For the second set, our script finds the mean squared velocity at each energy in bins of 0.005 meV, on up to eight randomly shifted k-meshes.", "BoltzTraP2 interpolated the bands from 566 k-points that symmetry leaves distinct, and misses further points near the edges by about 2 meV. The crystal's lattice planes lie up to 16.2 Å apart, so each k-point near a band edge was put on a line of 16 across the zone, at right angles to those planes. As a check, the sums were repeated with lines of half as many, and with a Fourier series that is smoother from one line to the next, each time with other random shifts. That changes the given tables of Seebeck coefficients and conductivities by 5% or less, with a coefficient's size taken as at least 86 μV/K and at most 500. Any that it changes by over 5%, or doesn't give, is null, as is an axis's coefficient wherever its conductivity is. So is any mass or power factor that rests on one, or itself changes by over 10%, or whose best doping isn't settled.", "The undoped values hang on the gap, and the coefficient above all on the assumption that electrons and holes have the same relaxation time. At 900 K they hold only for a perfect crystal, since a real one's defects can outnumber so few carriers. At 300 and 600 K so few carriers cross the gap that they aren't given.", "The highest power factor is sought among the dopings of 10¹⁷ to 10²¹ per cm³ that give the coefficient the carriers' own sign, and leave the Fermi level within 0.5 eV of the gap. At 300 K it is still rising at one of those limits. At 300 and 600 K its coefficient is under 100 μV/K in size, so the carriers' own conduction of heat would leave a poor thermoelectric.", "The remaining notes are on the crystal's structure and ground state.", "Learned potentials relaxed some other structures of this formula and put them higher, and DFT didn't calculate them, so one may still be lower."]}, "run_times": {"this_property": ["r²SCAN single point (24 atoms, 16 k-points): 20 s on 4 vCPUs (AMD EPYC).", "r²SCAN single point (24 atoms, 64 k-points): 12 s on 16 vCPUs (AMD EPYC).", "r²SCAN single point with band energies, 2 runs (24 atoms, 16 k-points): 13 s (bands at 24 k-points) and 14 s (bands at 41 k-points) on 16 vCPUs (AMD EPYC).", "r²SCAN single point with band energies, 2 runs (24 atoms, 16 k-points, bands at 10 k-points): 29 to 38 s each on 4 vCPUs (AMD EPYC).", "r²SCAN+SOC single point with band energies, 4 runs (24 atoms, 16 k-points): from 20 s (bands at 4 k-points) to 1.9 min (bands at 87 k-points) on 16 vCPUs (Intel Xeon), summing to 4.4 min.", "r²SCAN+SOC single point with band energies, 3 runs (24 atoms, 16 k-points): from 2.5 min (bands at 138 k-points) to 5.6 min (bands at 137 k-points) on 16 vCPUs (Intel Xeon), summing to 13 min.", "BoltzTraP2, band interpolation and Boltzmann transport, 3 runs (24 atoms, 20 bands): from 26 s to 29 s (both of those: 566 irreducible k-points) on 4 vCPUs (AMD EPYC), summing to 84 s.", "Together these used 4.9 vCPU-hours."]}}